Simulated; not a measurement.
{"formula": "Ba3ScMo2O9", "space_group": "Cm", "property": "altermagnetism and spin splitting", "method": {"name": "r²SCAN+U (U = 2.7 eV on Mo)", "program": "dft", "known_error": "Its classing of a given order agreed with a second analysis for all 137 antiferromagnets in our tests, so it is as sure as the calculated order and structure."}, "notes": ["These values belong to the calculated collinear order, which may well not be the real one, and another order would have others.", "The remaining notes are on the crystal's structure and ground state.", "The gap in r²SCAN+U may be too narrow, but a U on Mo or W can also open a gap in a crystal that is really a metal.", "r²SCAN+U can choose the wrong magnetic order, or give one to a crystal that really has none.", "With a U, an order of the d orbitals can distort a crystal far more than it really does."], "structure": {"cell": {"a": 10.034, "b": 5.789, "c": 7.092, "beta": 90.03}, "sites": [["Ba", "2a", 0, 0, 0], ["Ba", "2a", 0.3306, 0, 0.6601], ["Ba", "2a", 0.6644, 0, 0.3325], ["Sc", "2a", 0.0009, 0, 0.4943], ["Mo", "2a", 0.3314, 0, 0.1648], ["Mo", "2a", 0.6648, 0, 0.8311], ["O", "2a", 0.1649, 0, 0.3297], ["O", "2a", 0.51, 0, 0.9935], ["O", "2a", 0.8202, 0, 0.676], ["O", "4b", 0.0809, 0.2576, 0.6723], ["O", "4b", 0.2501, 0.2488, 0.9956], ["O", "4b", 0.4104, 0.2441, 0.3261]], "relaxed_in": "r²SCAN+U (U = 2.7 eV on Mo)", "starting_structure": "a calculated one from the Alexandria database"}, "values": {"is_altermagnet": false, "largest_spin_moment_within_a_sphere_μB": 1.02}, "ground_state": {"method": "r²SCAN+U", "program": "dft", "energy_above_hull_meV_per_atom": 0, "magnetic_order": "antiferromagnetic"}, "notes_on_the_results": {"notes": ["In the calculated order, spins are opposed in 1/3 of the Mo1–Mo2 pairs at 4.10 Å and in 1/3 at 5.79 Å. An element's sites are numbered as they come in the structure. The real crystal's pattern can be another.", "It isn't an altermagnet, since a translation takes one spin's atoms to the other's, which makes the two spins' bands the same at every k-point. None of the orders that were searched is one.", "The remaining notes are on the crystal's structure and ground state.", "The crystal's relaxation began in space group P-3m1 with 15 atoms in the primitive cell, and didn't keep that symmetry."]}}